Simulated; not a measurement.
{"material": "Pd(001) on Ga₂O₃(010) (β-gallia structure)", "family": "metal films on oxides and halides", "design": {"metal": "Pd(001)", "substrate": "Ga2O3(010)"}, "interface": "Pd(001) on Ga₂O₃(010) (β-gallia structure)", "metal_structure": "fcc", "model": "A clean film on a clean face, at 0 K. It is strained to a common cell with at least six of its atoms to a layer, and never to a smaller one or a multiple of that, even where the two lattices match, so it usually meets the face at many different sites. The work of adhesion is the work to part them, or twice the metal's surface energy if that is less. The contact angle follows from it by the Young–Dupré equation.", "method": "r²SCAN+rVV10 with PAW at 450 eV, in the DFT code. The learned potential PET-MAD searched for the face's reconstruction and the film's placing, and DFT relaxed the lowest that it found, with the ceramic's lower half held and the film's outer layers rigid. There is no dipole correction. Each material's crystal and surface energy, and an insulator's band edges, were calculated once beforehand, and aren't among this design's timed runs.", "check_against_measurements": {"summary": "The work of adhesion was compared with published wetting, mostly read at second hand (Harding 1970, Ogino 1973, Li 1992, Gladkikh 2015, and others). Nearly all is of liquid drops, whose works were divided by 0.78, the median ratio of the liquids' measured tensions to the calculated surface energies. On 46 pairs, changes were 0.73 J/m² off, against 0.84 for predicting none, but changes of substrate alone were no better than predicting none, and Fe, Co and Ni on silica came out about 1 J/m² too low. So the least change is supported only for a change of metal. A single contact angle, fitted to all pairs, does better, at 0.60. Pairs that reacted in the laboratory were left out, though some are allowed here, such as Ti on MgO. The angle was not scored, and the height and the barrier are unchecked. Three pairs that were found later, on Y₂O₃ and BaTiO₃, were missed by 0.4 to 0.6 J/m², and leave those figures nearly as they are. Only 16 of the listed crystals were compared, so the rest are unchecked, as are films of Sb, Bi and compounds.", "properties": {"work of adhesion": {"bar": "missed, with an error in a change of 0.73 J/m² where at most 0.45 was allowed, and 73% of signs right where 80% were needed", "least_change_taken_as_resolved": "0.8 J/m²"}}, "failed": {"a work of adhesion's change between two substrates": "an error in a change of 0.68 J/m², against a bar of 0.45 and 0.60 for predicting no change"}}, "work_of_adhesion_J_per_m2": 1.83, "work_to_part_J_per_m2": 1.83, "work_to_part_before_sides_relax_J_per_m2": 2.66, "work_to_part_by_PET_MAD_J_per_m2": 1.39, "given_back_as_sides_relax_J_per_m2": {"film": 0.08, "ceramic": 0.76}, "contact_angle_degrees": 97, "metal_surface_energy_J_per_m2": 2.1, "ceramic_surface_energy_mean_of_both_faces_J_per_m2": 2.01, "first_layer_above_highest_ceramic_atom_angstrom": 1.77, "first_layer_to_nearest_ceramic_atom": {"Pd–Ga": {"least_angstrom": 2.45, "mean_angstrom": 2.64, "film_atoms": 18, "film_atoms_near_the_least": 13, "near_means_within_angstrom": 0.35}, "Pd–O": {"least_angstrom": 2.12, "mean_angstrom": 2.41, "film_atoms": 18, "film_atoms_near_the_least": 15, "near_means_within_angstrom": 0.35}}, "in_the_top_angstrom_of_a_cell_of_the_bare_face": "6 O and 4 Ga", "area_angstrom2": 137.4, "film_principal_strains": [0.0225, -0.0141], "angle_as_laid_between_film_shortest_in_plane_bond_and_face_shortest_repeat_degrees": 13.5, "k_mesh": [2, 2, 1], "electron_barrier_with_HSE06_edges_eV": 1.63, "ceramic_HSE06_gap_on_its_mesh_eV": 4.26, "barrier_range_over_the_middle_atoms_eV": 0.71, "barrier_definition": "The bulk's HSE06 conduction edge, lined up on the electrostatic potential at the slab's middle atoms, less the slab's r²SCAN+rVV10 Fermi level. The range is the span of those atoms' line-ups. That span is between single sites of a thin, relaxed slab, and isn't the mean's error. In 173 test designs the innermost atoms alone moved the mean by at most about 0.25 eV.", "bulk_HSE06_and_r2SCAN_edges_seconds_on_16_CPUs": 66, "crystals": ["Ga₂O₃ is indexed in C2/m, with a = 12.210 Å, b = 3.032 Å, c = 5.794 Å, β = 103.8°, as DFT relaxed it."], "structure_relaxed_by_PET_MAD": {"cell_angstrom": [[-2.736, 11.261, 0.0], [-12.202, 0.0, 0.0], [0.0, 0.0, 26.508]], "elements": ["Ga", "Ga", "Ga", "Ga", "Ga", "Ga", "Ga", "Ga", "O", "O", "O", "O", "O", "O", "O", "O", "O", "O", "O", "O", "Ga", "Ga", "Ga", "Ga", "Ga", "Ga", "Ga", "Ga", "O", "O", "O", "O", "O", "O", "O", "O", "O", "O", "O", "O", "Ga", "Ga", "Ga", "Ga", "Ga", "Ga", "Ga", "Ga", "O", "O", "O", "O", "O", "O", "O", "O", "O", "O", "O", "O", "Ga", "Ga", "Ga", "Ga", "Ga", "Ga", "Ga", "Ga", "O", "O", "O", "O", "O", "O", "O", "O", "O", "O", "O", "O", "Ga", "Ga", "Ga", "Ga", "Ga", "Ga", "Ga", "Ga", "O", "O", "O", "O", "O", "O", "O", "O", "O", "O", "O", "O", "Ga", "Ga", "Ga", "Ga", "Ga", "Ga", "Ga", "Ga", "O", "O", "O", "O", "O", "O", "O", "O", "O", "O", "O", "O", "Pd", "Pd", "Pd", "Pd", "Pd", "Pd", "Pd", "Pd", "Pd", "Pd", "Pd", "Pd", "Pd", "Pd", "Pd", "Pd", "Pd", "Pd", "Pd", "Pd", "Pd", "Pd", "Pd", "Pd", "Pd", "Pd", "Pd", "Pd", "Pd", "Pd", "Pd", "Pd", "Pd", "Pd", "Pd", "Pd", "Pd", "Pd", "Pd", "Pd", "Pd", "Pd", "Pd", "Pd", "Pd", "Pd", "Pd", "Pd", "Pd", "Pd", "Pd", "Pd", "Pd", "Pd", "Pd", "Pd", "Pd", "Pd", "Pd", "Pd", "Pd", "Pd", "Pd", "Pd", "Pd", "Pd", "Pd", "Pd", "Pd", "Pd", "Pd", "Pd"], "positions_angstrom": [[-5.7, 4.509, 5.843], [-7.068, 10.14, 5.843], [-7.867, 1.117, 5.842], [-9.235, 6.748, 5.842], [-2.08, 0.945, 5.85], [-3.448, 6.575, 5.85], [-11.49, 4.684, 5.85], [-12.858, 10.314, 5.85], [-4.823, 3.044, 5.566], [-6.191, 8.674, 5.566], [-8.747, 2.581, 5.566], [-10.115, 8.211, 5.566], [-13.172, 4.216, 5.524], [-14.54, 9.847, 5.524], [-0.398, 1.412, 5.524], [-1.765, 7.042, 5.524], [-9.691, 5.052, 5.501], [-11.059, 10.683, 5.501], [-3.879, 0.574, 5.5], [-5.247, 6.205, 5.5], [-11.604, 1.645, 7.02], [-12.972, 7.275, 7.02], [-1.965, 3.984, 7.02], [-3.333, 9.615, 7.02], [-8.916, 3.665, 7.067], [-10.284, 9.295, 7.067], [-4.653, 1.963, 7.068], [-6.021, 7.594, 7.068], [-10.246, 0.399, 7.186], [-11.614, 6.03, 7.186], [-3.324, 5.229, 7.186], [-4.692, 10.86, 7.186], [-6.508, 1.296, 7.074], [-7.876, 6.926, 7.074], [-7.061, 4.332, 7.073], [-8.429, 9.963, 7.073], [-2.647, 2.23, 7.177], [-4.015, 7.861, 7.177], [-10.922, 3.399, 7.177], [-12.29, 9.029, 7.177], [-6.082, 4.481, 8.649], [-7.45, 10.111, 8.649], [-7.489, 1.15, 8.649], [-8.857, 6.78, 8.649], [-2.152, 0.874, 8.649], [-3.52, 6.505, 8.649], [-11.418, 4.756, 8.649], [-12.786, 10.386, 8.649], [-4.843, 3.133, 8.649], [-6.211, 8.763, 8.649], [-8.727, 2.498, 8.649], [-10.095, 8.128, 8.649], [-1.057, 4.171, 8.649], [-2.425, 9.801, 8.649], [-12.513, 1.46, 8.649], [-13.881, 7.09, 8.649], [-9.429, 5.008, 8.649], [-10.797, 10.639, 8.649], [-4.141, 0.622, 8.649], [-5.509, 6.252, 8.649], [-11.484, 1.675, 10.157], [-12.868, 7.324, 10.162], [-2.083, 3.957, 10.16], [-3.437, 9.57, 10.163], [-8.932, 3.696, 10.111], [-10.295, 9.325, 10.12], [-4.639, 1.935, 10.112], [-6.011, 7.568, 10.121], [-10.235, 0.331, 10.191], [-11.617, 5.978, 10.155], [-3.334, 5.301, 10.19], [-4.69, 10.915, 10.156], [-6.476, 1.352, 10.179], [-7.842, 6.958, 10.174], [-7.097, 4.282, 10.177], [-8.465, 9.938, 10.173], [-2.665, 2.185, 10.166], [-4.048, 7.811, 10.183], [-10.905, 3.447, 10.165], [-12.257, 9.082, 10.182], [-6.177, 4.458, 11.777], [-7.5, 10.102, 11.757], [-7.393, 1.178, 11.782], [-8.806, 6.796, 11.758], [-2.143, 0.802, 11.674], [-3.537, 6.412, 11.756], [-11.428, 4.839, 11.678], [-12.767, 10.488, 11.761], [-4.896, 3.167, 11.626], [-6.316, 8.717, 11.646], [-8.674, 2.471, 11.631], [-9.989, 8.181, 11.648], [-1.038, 4.191, 11.684], [-2.368, 9.82, 11.682], [-12.532, 1.445, 11.68], [-13.938, 7.076, 11.68], [-9.404, 5.037, 11.661], [-10.769, 10.704, 11.76], [-4.169, 0.601, 11.659], [-5.538, 6.193, 11.754], [-11.672, 1.788, 13.265], [-13.001, 7.309, 13.225], [-1.892, 3.849, 13.275], [-3.31, 9.595, 13.224], [-8.968, 3.683, 13.011], [-10.26, 9.34, 13.089], [-4.599, 1.96, 13.01], [-6.044, 7.557, 13.086], [-10.275, 0.539, 13.261], [-11.545, 6.199, 13.044], [-3.293, 5.097, 13.263], [-4.765, 10.704, 13.044], [-6.378, 1.442, 13.321], [-7.894, 6.977, 13.348], [-7.186, 4.195, 13.318], [-8.409, 9.918, 13.348], [-2.671, 2.165, 13.024], [-4.065, 7.83, 13.068], [-10.901, 3.475, 13.027], [-12.242, 9.067, 13.071], [-14.283, 17.599, 15.127], [-13.115, 15.196, 15.122], [-11.911, 12.731, 15.04], [-10.692, 10.328, 15.328], [-12.132, 19.143, 15.121], [-16.896, 16.892, 15.035], [-15.624, 14.078, 15.197], [-14.385, 11.307, 15.054], [-15.731, 20.19, 15.145], [-20.556, 17.83, 15.328], [-19.347, 15.416, 15.042], [-18.128, 12.959, 15.122], [-16.984, 10.548, 15.125], [-18.269, 19.258, 15.144], [-10.78, 16.716, 15.078], [-21.735, 14.078, 15.064], [-20.466, 11.446, 15.083], [-21.868, 20.266, 15.116], [-13.905, 19.624, 17.124], [-12.614, 17.143, 17.116], [-11.368, 14.696, 17.046], [-10.089, 12.258, 17.096], [-8.787, 9.7, 17.144], [-16.338, 18.466, 17.113], [-15.073, 15.958, 17.115], [-13.765, 13.395, 17.098], [-12.524, 10.931, 17.149], [-20.088, 19.792, 17.125], [-18.728, 17.225, 17.149], [-17.486, 14.763, 17.093], [-16.18, 12.192, 17.115], [-14.909, 9.678, 17.118], [-22.466, 18.452, 17.144], [-21.161, 15.896, 17.096], [-19.881, 13.456, 17.045], [-18.639, 11.006, 17.118], [-14.504, 17.829, 19.062], [-13.218, 15.327, 19.062], [-11.932, 12.824, 19.062], [-10.647, 10.322, 19.062], [-12.097, 19.08, 19.062], [-16.912, 16.578, 19.062], [-15.626, 14.076, 19.062], [-14.34, 11.573, 19.062], [-15.79, 20.332, 19.062], [-20.605, 17.829, 19.062], [-19.319, 15.327, 19.062], [-18.034, 12.824, 19.062], [-16.748, 10.322, 19.062], [-18.198, 19.08, 19.062], [-10.811, 16.578, 19.062], [-21.727, 14.076, 19.062], [-20.441, 11.573, 19.062], [-21.891, 20.332, 19.062], [-13.943, 19.706, 21.008], [-12.658, 17.204, 21.008], [-11.372, 14.701, 21.008], [-10.086, 12.199, 21.008], [-8.8, 9.696, 21.008], [-16.351, 18.455, 21.008], [-15.065, 15.952, 21.008], [-13.779, 13.45, 21.008], [-12.493, 10.948, 21.008], [-20.044, 19.706, 21.008], [-18.759, 17.204, 21.008], [-17.473, 14.701, 21.008], [-16.187, 12.199, 21.008], [-14.901, 9.696, 21.008], [-22.452, 18.455, 21.008], [-21.166, 15.952, 21.008], [-19.88, 13.45, 21.008], [-18.594, 10.948, 21.008]]}, "structure_relaxed_by_DFT": {"cell_angstrom": [[-2.736, 11.261, 0.0], [-12.202, 0.0, 0.0], [0.0, 0.0, 26.508]], "elements": ["Ga", "Ga", "Ga", "Ga", "Ga", "Ga", "Ga", "Ga", "O", "O", "O", "O", "O", "O", "O", "O", "O", "O", "O", "O", "Ga", "Ga", "Ga", "Ga", "Ga", "Ga", "Ga", "Ga", "O", "O", "O", "O", "O", "O", "O", "O", "O", "O", "O", "O", "Ga", "Ga", "Ga", "Ga", "Ga", "Ga", "Ga", "Ga", "O", "O", "O", "O", "O", "O", "O", "O", "O", "O", "O", "O", "Ga", "Ga", "Ga", "Ga", "Ga", "Ga", "Ga", "Ga", "O", "O", "O", "O", "O", "O", "O", "O", "O", "O", "O", "O", "Ga", "Ga", "Ga", "Ga", "Ga", "Ga", "Ga", "Ga", "O", "O", "O", "O", "O", "O", "O", "O", "O", "O", "O", "O", "Ga", "Ga", "Ga", "Ga", "Ga", "Ga", "Ga", "Ga", "O", "O", "O", "O", "O", "O", "O", "O", "O", "O", "O", "O", "Pd", "Pd", "Pd", "Pd", "Pd", "Pd", "Pd", "Pd", "Pd", "Pd", "Pd", "Pd", "Pd", "Pd", "Pd", "Pd", "Pd", "Pd", "Pd", "Pd", "Pd", "Pd", "Pd", "Pd", "Pd", "Pd", "Pd", "Pd", "Pd", "Pd", "Pd", "Pd", "Pd", "Pd", "Pd", "Pd", "Pd", "Pd", "Pd", "Pd", "Pd", "Pd", "Pd", "Pd", "Pd", "Pd", "Pd", "Pd", "Pd", "Pd", "Pd", "Pd", "Pd", "Pd", "Pd", "Pd", "Pd", "Pd", "Pd", "Pd", "Pd", "Pd", "Pd", "Pd", "Pd", "Pd", "Pd", "Pd", "Pd", "Pd", "Pd", "Pd"], "positions_angstrom": [[-5.7, 4.509, 5.843], [-7.068, 10.14, 5.843], [-7.867, 1.117, 5.842], [-9.235, 6.748, 5.842], [-2.08, 0.945, 5.85], [-3.448, 6.575, 5.85], [-11.49, 4.684, 5.85], [-12.858, 10.314, 5.85], [-4.823, 3.044, 5.566], [-6.191, 8.674, 5.566], [-8.747, 2.581, 5.566], [-10.115, 8.211, 5.566], [-13.172, 4.216, 5.524], [-14.54, 9.847, 5.524], [-0.398, 1.412, 5.524], [-1.765, 7.042, 5.524], [-9.691, 5.052, 5.501], [-11.059, 10.683, 5.501], [-3.879, 0.574, 5.5], [-5.247, 6.205, 5.5], [-11.604, 1.645, 7.02], [-12.972, 7.275, 7.02], [-1.965, 3.984, 7.02], [-3.333, 9.615, 7.02], [-8.916, 3.665, 7.067], [-10.284, 9.295, 7.067], [-4.653, 1.963, 7.068], [-6.021, 7.594, 7.068], [-10.246, 0.399, 7.186], [-11.614, 6.03, 7.186], [-3.324, 5.229, 7.186], [-4.692, 10.86, 7.186], [-6.508, 1.296, 7.074], [-7.876, 6.926, 7.074], [-7.061, 4.332, 7.073], [-8.429, 9.963, 7.073], [-2.647, 2.23, 7.177], [-4.015, 7.861, 7.177], [-10.922, 3.399, 7.177], [-12.29, 9.029, 7.177], [-6.082, 4.481, 8.649], [-7.45, 10.111, 8.649], [-7.489, 1.15, 8.649], [-8.857, 6.78, 8.649], [-2.152, 0.874, 8.649], [-3.52, 6.505, 8.649], [-11.418, 4.756, 8.649], [-12.786, 10.386, 8.649], [-4.843, 3.133, 8.649], [-6.211, 8.763, 8.649], [-8.727, 2.498, 8.649], [-10.095, 8.128, 8.649], [-1.057, 4.171, 8.649], [-2.425, 9.801, 8.649], [-12.513, 1.46, 8.649], [-13.881, 7.09, 8.649], [-9.429, 5.008, 8.649], [-10.797, 10.639, 8.649], [-4.141, 0.622, 8.649], [-5.509, 6.252, 8.649], [-11.481, 1.677, 10.149], [-12.873, 7.322, 10.168], [-2.091, 3.954, 10.147], [-3.433, 9.57, 10.168], [-8.936, 3.699, 10.114], [-10.3, 9.331, 10.123], [-4.634, 1.932, 10.115], [-6.006, 7.561, 10.124], [-10.239, 0.329, 10.176], [-11.622, 5.979, 10.144], [-3.332, 5.303, 10.177], [-4.684, 10.913, 10.144], [-6.471, 1.354, 10.164], [-7.84, 6.958, 10.163], [-7.099, 4.278, 10.163], [-8.466, 9.934, 10.163], [-2.66, 2.183, 10.141], [-4.038, 7.81, 10.164], [-10.911, 3.448, 10.141], [-12.268, 9.082, 10.164], [-6.171, 4.463, 11.759], [-7.486, 10.11, 11.739], [-7.4, 1.169, 11.758], [-8.821, 6.782, 11.739], [-2.148, 0.796, 11.67], [-3.548, 6.412, 11.75], [-11.422, 4.835, 11.67], [-12.759, 10.482, 11.75], [-4.89, 3.171, 11.609], [-6.309, 8.723, 11.624], [-8.681, 2.462, 11.608], [-9.997, 8.17, 11.625], [-1.028, 4.191, 11.646], [-2.364, 9.825, 11.678], [-12.543, 1.442, 11.648], [-13.942, 7.067, 11.679], [-9.402, 5.021, 11.634], [-10.757, 10.686, 11.72], [-4.169, 0.61, 11.635], [-5.55, 6.206, 11.72], [-11.653, 1.777, 13.215], [-12.99, 7.316, 13.218], [-1.919, 3.853, 13.21], [-3.312, 9.576, 13.22], [-8.966, 3.66, 13.014], [-10.246, 9.325, 13.08], [-4.606, 1.972, 13.014], [-6.061, 7.569, 13.08], [-10.252, 0.536, 13.21], [-11.54, 6.184, 13.02], [-3.318, 5.097, 13.214], [-4.763, 10.708, 13.021], [-6.384, 1.434, 13.278], [-7.92, 6.982, 13.322], [-7.187, 4.199, 13.277], [-8.386, 9.91, 13.323], [-2.672, 2.168, 12.985], [-4.073, 7.836, 13.03], [-10.9, 3.462, 12.985], [-12.234, 9.057, 13.029], [-14.351, 17.711, 15.122], [-13.126, 15.273, 15.087], [-11.887, 12.754, 14.968], [-10.688, 10.336, 15.287], [-12.124, 19.126, 15.064], [-16.834, 16.702, 15.075], [-15.626, 14.086, 15.161], [-14.419, 11.453, 15.08], [-15.808, 20.339, 15.075], [-20.563, 17.821, 15.288], [-19.366, 15.398, 14.968], [-18.121, 12.882, 15.089], [-16.901, 10.442, 15.121], [-18.182, 19.078, 15.082], [-10.761, 16.692, 15.058], [-21.729, 14.078, 15.057], [-20.491, 11.466, 15.059], [-21.866, 20.291, 15.061], [-13.925, 19.64, 17.059], [-12.616, 17.163, 17.067], [-11.371, 14.704, 17.012], [-10.091, 12.265, 17.056], [-8.789, 9.69, 17.092], [-16.346, 18.483, 17.062], [-15.071, 15.965, 17.072], [-13.755, 13.427, 17.045], [-12.53, 10.958, 17.097], [-20.065, 19.78, 17.057], [-18.723, 17.198, 17.098], [-17.498, 14.732, 17.046], [-16.184, 12.197, 17.071], [-14.907, 9.675, 17.062], [-22.464, 18.468, 17.092], [-21.163, 15.893, 17.057], [-19.882, 13.454, 17.012], [-18.636, 10.994, 17.067], [-14.505, 17.833, 18.993], [-13.219, 15.33, 18.993], [-11.933, 12.828, 18.993], [-10.647, 10.325, 18.993], [-12.097, 19.084, 18.993], [-16.912, 16.581, 18.993], [-15.627, 14.079, 18.993], [-14.341, 11.577, 18.993], [-15.791, 20.335, 18.993], [-20.606, 17.833, 18.993], [-19.32, 15.33, 18.993], [-18.034, 12.828, 18.993], [-16.748, 10.325, 18.993], [-18.198, 19.084, 18.993], [-10.811, 16.581, 18.993], [-21.728, 14.079, 18.993], [-20.442, 11.577, 18.993], [-21.892, 20.335, 18.993], [-13.944, 19.709, 20.939], [-12.658, 17.207, 20.939], [-11.372, 14.705, 20.939], [-10.086, 12.202, 20.939], [-8.8, 9.7, 20.939], [-16.352, 18.458, 20.939], [-15.066, 15.956, 20.939], [-13.78, 13.453, 20.939], [-12.494, 10.951, 20.939], [-20.045, 19.709, 20.939], [-18.759, 17.207, 20.939], [-17.473, 14.705, 20.939], [-16.188, 12.202, 20.939], [-14.902, 9.7, 20.939], [-22.453, 18.458, 20.939], [-21.167, 15.956, 20.939], [-19.881, 13.453, 20.939], [-18.595, 10.951, 20.939]]}, "run_times": ["search of a film's placings with PET-MAD (192 atoms): 146 s on 16 vCPUs (AMD EPYC).", "r²SCAN+rVV10 relaxation of a slab, 5 runs (72 to 192 atoms): 55 to 769 s each on 16 vCPUs (AMD EPYC, Intel Xeon).", "r²SCAN+rVV10 levels of a slab (192 atoms): 145 s on 16 vCPUs (Intel Xeon)."]}